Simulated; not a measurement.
{"material": "amorphous Al₇₃Ba₂₀Hf₇ oxide", "family": "amorphous high-κ oxides", "design": {"base": "Al", "second": "Ba", "second_percent": 20, "third": "Hf", "third_percent": 7, "fourth": null, "fourth_percent": 0, "nitrogen": 0}, "nominal_atomic_percent": {"Al": 29.98, "Ba": 8.21, "Hf": 2.87, "O": 58.93}, "method": "One cell of this glass, which learned potentials quenched from the melt and DFT then relaxed. One cell's values scatter about the glass's. Springs kept the hot anions from pairing. So fast a quench leaves more disorder than a real glass has, and the composition may really crystallise or unmix. VASP then calculated the cells in r²SCAN+rVV10 at one k-point, without spin. A cell counts as relaxed if no force is over 0.15 eV/Å. A learned potential proposes how the ions follow a strain or a field, and directions in which it slides are pinned. That can leave one cell's modulus a fifth too high. The moduli are Voigt's averages, an upper bound. Neighbours are counted within 1.32 times the cation's usual distance to its three nearest anions, and their means are over the cations. The mean bond length averages each kind of bond's median. The formation energy is from the elements' crystals and molecules, whose runs had their own cutoff and k-meshes, with no correction. The electrons' responses are plain r²SCAN's. The spectrum is of independent electrons on a finer mesh, with the empty bands raised by HSE06's shift. Tauc's line is fitted where α is 30,000 to 200,000 per cm, and no gap is given where it ends well below the cells' lowest transitions. The index is at 633 nm, from ε∞ in a finite field, with that spectrum's dispersion.", "check_against_measurements": {"summary": "Against measurements on dense films and bulk glasses of oxides and oxynitrides, this method's mean error, and its root-mean-square error in a change, were: density 1% low and 5% (45 cases); Young's modulus 18% low and 21% (29 cases); index 1% high and 3% (34 cases); dielectric constant κ 3% low and 37% (76 cases); Tauc gap 13% low and 23% (31 cases, and 1 with no value). Over amorphous materials of all sorts, they were 1% high and 2% for 50 bond lengths, and 1% high and 13% for 53 coordination numbers. No formation energy or thermal conductivity was compared.", "properties": {"density": {"bar": "met", "least_change_taken_as_resolved": "12%"}, "Young's modulus": {"bar": "missed, with an error in a change of 21% (23% among films), against a bar of 11% and 64% for predicting no change", "least_change_taken_as_resolved": "26%"}, "refractive index": {"bar": "missed, with an error in a change of 4.1% among films, against a bar of 3.5% and 19% for predicting no change", "least_change_taken_as_resolved": "7%"}, "dielectric constant κ": {"bar": "missed, with an error in a change of 37% (45% among films), against a bar of 15% and 90% for predicting no change", "least_change_taken_as_resolved": "57%"}, "Tauc gap": {"bar": "missed, with an error in a change of 23%, against a bar of 9% and 39% for predicting no change", "least_change_taken_as_resolved": "26%"}, "mean bond length": {"bar": "missed, with an error in a change of 2.7% among films, against a bar of 2% and 22% for predicting no change", "least_change_taken_as_resolved": "4%"}, "mean coordination number": {"bar": "missed, with an error in a change of 13% (15% among films), against a bar of 10% and 69% for predicting no change", "least_change_taken_as_resolved": "17%"}}}, "atoms_in_the_cell": {"Al": 30, "Ba": 8, "Hf": 3, "O": 59}, "density_g_per_cm3": 3.934, "youngs_modulus_gpa": 93.685, "mean_coordination": 4.854, "mean_bond_length_angstrom": 2.095, "formation_energy_ev_per_atom": -3.277, "bulk_modulus_gpa": 66.941, "shear_modulus_gpa": 36.979, "failures": [], "structure_from_the_learned_potential": {"cubic_cell_side_angstrom": 11.252, "positions_angstrom": {"Al": [[0.698, 0.556, 4.055], [9.843, 7.94, 10.07], [3.846, 5.652, 8.613], [1.438, 4.525, 9.586], [9.007, 6.328, 1.245], [9.171, 10.339, 4.184], [8.47, 7.815, 5.83], [4.806, 3.329, 4.443], [5.935, 6.467, 0.442], [1.931, 3.321, 3.128], [6.057, 3.432, 1.44], [0.516, 10.59, 6.224], [3.994, 7.607, 2.3], [9.88, 9.501, 1.208], [7.299, 10.88, 2.212], [6.794, 7.876, 3.058], [5.241, 9.559, 7.143], [1.768, 6.104, 3.524], [7.495, 2.222, 9.803], [3.711, 2.606, 9.55], [10.283, 7.442, 3.68], [7.888, 10.476, 10.424], [0.169, 10.21, 9.407], [3.241, 4.846, 0.941], [5.308, 1.376, 7.265], [1.582, 9.069, 3.768], [5.482, 0.674, 0.151], [3.295, 11.101, 9.38], [7.517, 7.616, 8.846], [9.51, 4.868, 9.957]], "Ba": [[2.126, 2.853, 6.749], [0.784, 7.088, 7.116], [1.655, 0.903, 0.66], [4.623, 10.964, 4.116], [6.902, 4.442, 7.321], [8.493, 0.282, 7.176], [9.851, 3.324, 2.653], [1.812, 7.9, 0.034]], "Hf": [[4.58, 6.716, 5.366], [4.85, 8.706, 9.928], [7.434, 5.145, 3.837]], "O": [[3.808, 1.349, 8.221], [4.819, 8.636, 5.735], [3.157, 8.897, 3.033], [10.907, 10.53, 7.73], [9.626, 4.942, 0.446], [5.751, 0.284, 1.797], [5.369, 2.804, 2.9], [7.475, 4.257, 2.053], [7.895, 7.032, 7.239], [1.565, 11.208, 9.469], [0.115, 8.39, 9.365], [1.254, 9.183, 5.492], [10.903, 10.228, 11.205], [8.442, 9.547, 5.566], [5.808, 11.108, 6.566], [8.945, 6.543, 9.576], [8.558, 9.062, 9.575], [9.771, 9.082, 2.985], [10.523, 11.198, 4.979], [5.623, 4.91, 4.768], [8.416, 3.999, 4.91], [5.09, 4.898, 0.803], [3.98, 1.219, 10.673], [6.254, 8.802, 8.339], [4.788, 5.999, 7.163], [9.908, 7.792, 0.604], [7.301, 6.948, 1.547], [2.214, 5.383, 10.91], [9.418, 6.117, 2.932], [1.081, 10.536, 2.935], [4.72, 7.74, 0.724], [6.582, 1.957, 8.306], [8.48, 0.391, 3.244], [8.466, 0.737, 9.815], [0.747, 7.542, 3.233], [1.991, 2.869, 9.692], [5.078, 2.426, 5.911], [8.323, 3.699, 9.472], [0.846, 4.667, 3.429], [10.106, 7.347, 5.389], [5.26, 7.08, 3.331], [2.674, 3.332, 1.557], [6.433, 2.263, 0.054], [6.75, 9.544, 3.167], [11.046, 4.802, 9.187], [2.678, 6.464, 4.973], [3.461, 9.901, 10.794], [1.597, 0.618, 5.582], [8.306, 10.238, 0.882], [4.526, 4.101, 9.192], [2.915, 6.186, 2.148], [3.974, 9.866, 8.317], [6.136, 10.565, 10.468], [0.78, 1.981, 3.107], [3.065, 3.365, 4.42], [3.647, 7.23, 9.401], [7.511, 7.123, 4.482], [6.369, 7.019, 10.108], [2.219, 5.177, 8.106]]}}, "structure_relaxed_by_dft": {"cubic_cell_side_angstrom": 11.265, "positions_angstrom": {"Al": [[0.711, 0.56, 4.062], [9.856, 7.957, 10.08], [3.844, 5.658, 8.621], [1.434, 4.526, 9.595], [9.011, 6.345, 1.244], [9.195, 10.347, 4.194], [8.473, 7.817, 5.834], [4.812, 3.344, 4.452], [5.944, 6.472, 0.441], [1.937, 3.339, 3.126], [6.056, 3.434, 1.444], [0.528, 10.598, 6.234], [4.008, 7.619, 2.303], [9.892, 9.512, 1.212], [7.306, 10.884, 2.218], [6.801, 7.876, 3.069], [5.253, 9.565, 7.156], [1.777, 6.125, 3.517], [7.485, 2.236, 9.817], [3.71, 2.604, 9.566], [10.299, 7.453, 3.676], [7.897, 10.493, 10.444], [0.176, 10.209, 9.414], [3.244, 4.86, 0.937], [5.312, 1.382, 7.276], [1.585, 9.082, 3.768], [5.477, 0.669, 0.155], [3.303, 11.108, 9.4], [7.53, 7.626, 8.858], [9.511, 4.885, 9.969]], "Ba": [[2.163, 2.849, 6.748], [0.78, 7.084, 7.106], [1.609, 0.947, 0.627], [4.64, 10.945, 4.13], [6.906, 4.453, 7.318], [8.495, 0.248, 7.209], [9.869, 3.327, 2.635], [1.811, 7.915, 0.045]], "Hf": [[4.59, 6.719, 5.367], [4.862, 8.71, 9.947], [7.456, 5.146, 3.831]], "O": [[3.815, 1.348, 8.237], [4.827, 8.641, 5.749], [3.165, 8.899, 3.049], [10.923, 10.538, 7.739], [9.641, 4.964, 0.445], [5.762, 0.282, 1.799], [5.378, 2.813, 2.912], [7.479, 4.263, 2.041], [7.904, 7.037, 7.249], [1.574, 11.202, 9.478], [0.12, 8.391, 9.37], [1.253, 9.185, 5.494], [10.909, 10.232, 11.207], [8.45, 9.552, 5.568], [5.81, 11.122, 6.584], [8.954, 6.561, 9.588], [8.566, 9.082, 9.583], [9.792, 9.095, 2.99], [10.547, 11.206, 4.989], [5.64, 4.92, 4.775], [8.449, 3.998, 4.903], [5.091, 4.908, 0.806], [3.976, 1.214, 10.687], [6.264, 8.804, 8.35], [4.786, 6.005, 7.174], [9.905, 7.81, 0.603], [7.305, 6.954, 1.556], [2.204, 5.388, 10.922], [9.418, 6.131, 2.933], [1.093, 10.555, 2.937], [4.738, 7.753, 0.727], [6.59, 1.965, 8.311], [8.492, 0.376, 3.25], [8.46, 0.757, 9.852], [0.749, 7.558, 3.23], [1.991, 2.87, 9.709], [5.068, 2.441, 5.927], [8.309, 3.72, 9.499], [0.849, 4.692, 3.397], [10.109, 7.351, 5.383], [5.263, 7.087, 3.342], [2.688, 3.342, 1.556], [6.419, 2.27, 0.051], [6.748, 9.546, 3.165], [11.05, 4.791, 9.206], [2.684, 6.47, 4.975], [3.476, 9.906, 10.813], [1.613, 0.613, 5.592], [8.318, 10.251, 0.885], [4.522, 4.103, 9.207], [2.923, 6.204, 2.14], [3.995, 9.88, 8.338], [6.142, 10.576, 10.481], [0.801, 1.993, 3.124], [3.071, 3.404, 4.421], [3.653, 7.229, 9.42], [7.507, 7.12, 4.499], [6.387, 7.035, 10.126], [2.218, 5.174, 8.114]]}}, "run_times": ["melt and quench on the learned potential PET-MAD-S 1.6 (with VASP's single points, to correct its pressure), 6 runs (100 to 102 atoms): 6,837 to 7,922 s each on 4 vCPUs (AMD EPYC, Intel Xeon).", "r²SCAN+rVV10 relaxation in VASP, 6 runs (100 to 102 atoms): 309 to 958 s each on 16 vCPUs (AMD EPYC).", "r²SCAN response to a field in VASP, 4 runs (100 to 102 atoms): 736 to 2,113 s each on 16 vCPUs (AMD EPYC, Intel Xeon).", "r²SCAN+rVV10 force constants in VASP, 4 runs (100 to 102 atoms): 424 to 762 s each on 16 vCPUs (AMD EPYC, Intel Xeon).", "r²SCAN+rVV10 elastic constants in VASP, 6 runs (100 to 102 atoms): 725 to 1,490 s each on 16 vCPUs (AMD EPYC, Intel Xeon).", "HSE06 levels in VASP, 4 runs (100 to 102 atoms): 138 to 353 s each on 16 vCPUs (AMD EPYC, Intel Xeon).", "r²SCAN optical spectrum in VASP, 4 runs (100 to 102 atoms): 887 to 1,850 s each on 16 vCPUs (AMD EPYC)."]}